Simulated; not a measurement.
{"formula": "Y2AgC", "space_group": "R-3m", "property": "a calculation that gave no result", "of": {"calculation": "magnetocrystalline anisotropy", "settings": {"functional": "r2SCAN", "self-consistent": false}}, "method": {"name": "magnetocrystalline anisotropy, for the crystal as relaxed in r²SCAN", "program": "dft"}, "caution": "The crystal's structure or ground state is in some doubt; see the notes after the results.", "structure": {"cell": {"a": 3.663, "c": 21.863}, "sites": [["Y", "6c", 0, 0, 0.2274], ["Ag", "3a", 0, 0, 0], ["C", "3b", 0, 0, 0.5]], "relaxed_in": "r²SCAN", "starting_structure": "a calculated one from the Alexandria database"}, "ground_state": {"method": "r²SCAN", "program": "dft", "energy_above_hull_meV_per_atom": 57, "magnetic_order": "ferromagnetic", "kind_of_order_is_decided_in_this_method": false}, "notes_on_the_results": {"notes": ["The anisotropy is not settled, since the spins' response to spin–orbit coupling could not be solved.", "The remaining notes are on the crystal's structure and ground state.", "The magnetic order is undecided, since no order with opposed spins was tried. DFT often gives a metal weak moments that the real one lacks, so this one's may not be real."]}, "run_times": {"this_calculation": ["r²SCAN single point with force-theorem magnetic anisotropy, stopped by an error (4 atoms, 400 k-points, spin-polarised): 11 s on 16 vCPUs (AMD EPYC)."]}}